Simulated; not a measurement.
{"formula": "CuVO3", "space_group": "R-3", "property": "spin–orbit splittings at the band edges", "method": {"name": "r²SCAN with spin–orbit coupling", "program": "dft", "known_error": "In our tests on 11 semiconductors with no atom heavier than tellurium, r²SCAN's split-off energies were typically 5% under the measured ones (in Carrier and Wei, arXiv:cond-mat/0403409), while its gaps are usually too narrow, and its spin splittings have had only one test against measurement (Sakano et al., arXiv:1205.3005)."}, "notes": ["The bands, and so the gap, were made self-consistent with spin–orbit coupling, with no atom moved.", "The crystal has an inversion, which with time reversal keeps every level twofold, so no band's spins are split.", "Coordinates of k are in the reciprocal axes of the conventional cell.", "The remaining notes are on the crystal's structure and ground state.", "r²SCAN puts Cu's and Ag's filled d levels too high, so such a compound's gap is typically 0.8 to 1.5 eV too narrow, and can close."], "values": {"r²SCAN_gap_without_the_coupling_eV": 0.71, "r²SCAN_gap_with_the_coupling_eV": 0.7, "valence_top_at": "near k = (0, 0, 0.47)", "conduction_bottom_at": "near k = (0.53, 0.02, 0.06)", "valence_spin_splitting_meV": 0, "valence_spin_splitting_coefficient_α_eV_Å": 0, "conduction_spin_splitting_meV": 0, "conduction_spin_splitting_coefficient_α_eV_Å": 0}, "structure": {"cell": {"a": 4.929, "c": 14.057}, "sites": [["Cu", "6c", 0, 0, 0.1415], ["V", "6c", 0, 0, 0.3552], ["O", "18f", 0.0078, 0.37, 0.9237]], "relaxed_in": "r²SCAN", "starting_structure": "a calculated one from the Materials Project"}, "ground_state": {"method": "r²SCAN", "program": "dft", "energy_above_hull_meV_per_atom": 0, "magnetic_order": "none"}, "notes_on_the_results": {"notes": ["Without the coupling, neither edge is a threefold level that lies clear of the other bands, so no split-off energy is given."]}, "run_times": {"this_property": ["r²SCAN+SOC single point with band energies (10 atoms, 196 k-points, with a search for the band edges): 98 s on 16 vCPUs (AMD EPYC)."]}}